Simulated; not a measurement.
{"material": "amorphous Ta₁O₁.₅₂N₀.₆₅ on GaN", "family": "amorphous insulators on GaN and silicon carbide", "design": {"channel": "GaN", "host": "Ta", "guest": null, "share": 0.2, "nitrogen": 0.3}, "what": "one periodic stack of amorphous Ta₁O₁.₅₂N₀.₆₅ and GaN(0001), with two interfaces", "formula": "Ga120Ta34H18N144O58", "method": "Quenched from the melt with the learned potential PET-MAD, and partly relaxed in r²SCAN with the channel's inner planes held. The barriers use this stack's line-up, HSE06 edges for the channel, and dielectric-dependent PBE0 edges for the vibrating glass. The channel is two mirrored halves, whose backs are capped with hydrogen and face each other across a gap.", "check_against_measurements": {"summary": "Barriers for holes were compared with 18 photoemission values from three groups, mostly of simple oxides on GaN. A change of insulator within one group's values was 0.63 eV off, against 1.03 eV for predicting no change, but among the metal oxides alone it was hardly better than predicting no change. Barriers for electrons failed the same check (1.6 eV off, no better than no change), and oxynitrides, the interface's own dipole and the other properties are unchecked.", "properties": {"barrier for holes": {"bar": "missed, with an error in a change of 0.63 eV, where 0.5 was allowed and predicting no change gives 1.03", "least_change_taken_as_resolved": "0.65 eV"}}, "failed": {"barrier for electrons": "an error in a change of 1.63 eV, against a bar of 0.50 and 1.60 for predicting no change"}}, "known_limit": "Against 12 measured cases on GaN and SiC, ten of this method's conduction edges were within about 0.8 eV, as often high as low. MgO's was about 3 eV too low, and that of an oxide of Al and Ti 1.5 eV too high. So a change in the barrier for electrons between insulators was no better than predicting none.", "caveats": ["By our own rule, a cell is partly crystallised if its cations' strongest Bragg peak is over half a perfect crystal's. Glassy ones have 0.15 to 0.4 of it, and some lie between.", "The hybrid's gaps of these glasses can miss those of real films by about 2 eV either way. Silica's is 9.9 eV against a measured 8.9 (Afanas'ev and Stesmans, 2000), and MgO's barriers on GaN are 2.3 eV for holes and 0.1 for electrons, against a measured 1.2 and 2.8 (Supardan and colleagues, 2019)."], "against_photoemission": "This very pair wasn't compared. In the check's Ta₂O₅ on GaN, the insulator's conduction edge over the channel's valence edge is 0.78 eV above one group's measured value, and the barrier for holes is 0.44 eV above one group's measured value. Nitrogen moves the valence edge, and this design may miss by another amount.", "quench_ps": 13.8, "partly_crystallised": false, "strongest_bragg_peak_of_the_cations": 0.198, "barriers_ev": {"electrons": 0.626, "holes": 0.033}, "r2scan_gap_at_one_k_point_ev": 1.991, "largest_force_left_ev_angstrom": 0.147, "structure_from_learned_potential": {"lattice_angstrom": [[9.567, 5.524, 0.0], [-9.567, 5.524, 0.0], [0.0, 0.0, 46.661]], "sites_fractional": [["Ga", 0.9969, 0.5023, 0.6008], ["Ga", 0.1611, 0.8345, 0.6002], ["Ga", 0.9936, 0.0008, 0.6022], ["Ga", 0.1614, 0.3347, 0.6019], ["Ga", 0.3329, 0.6647, 0.6039], ["Ga", 0.3305, 0.1686, 0.6018], ["Ga", 0.495, 0.4995, 0.6019], ["Ga", 0.6632, 0.8317, 0.6005], ["Ga", 0.5029, 0.0002, 0.603], ["Ga", 0.6604, 0.3317, 0.6009], ["Ga", 0.8253, 0.6591, 0.5994], ["Ga", 0.8259, 0.1667, 0.5997], ["N", 0.1671, 0.6682, 0.5887], ["N", 0.3331, 0.0006, 0.5894], ["N", 0.1621, 0.1675, 0.5884], ["N", 0.3285, 0.4987, 0.588], ["N", 0.4955, 0.831, 0.5879], ["N", 0.4955, 0.3345, 0.5876], ["N", 0.6617, 0.6649, 0.5867], ["N", 0.8273, 0.0001, 0.5875], ["N", 0.6602, 0.1657, 0.5864], ["N", 0.8292, 0.4946, 0.5865], ["N", 0.9923, 0.8329, 0.5872], ["N", 0.9963, 0.3341, 0.5875], ["Ga", 0.1676, 0.6667, 0.5462], ["Ga", 0.3343, 0.0005, 0.5464], ["Ga", 0.1661, 0.167, 0.5462], ["Ga", 0.3329, 0.5001, 0.5461], ["Ga", 0.4991, 0.833, 0.5461], ["Ga", 0.4995, 0.3339, 0.5458], ["Ga", 0.6657, 0.6663, 0.5453], ["Ga", 0.8326, 0.9998, 0.5456], ["Ga", 0.6655, 0.1663, 0.5453], ["Ga", 0.8328, 0.4987, 0.5451], ["Ga", 0.9988, 0.8337, 0.5455], ["Ga", 0.9999, 0.3336, 0.5457], ["N", 0.0, 0.5, 0.5319], ["N", 0.1667, 0.8333, 0.5319], ["N", 0.0, 0.0, 0.5319], ["N", 0.1667, 0.3333, 0.5319], ["N", 0.3333, 0.6667, 0.5319], ["N", 0.3333, 0.1667, 0.5319], ["N", 0.5, 0.5, 0.5319], ["N", 0.6667, 0.8333, 0.5319], ["N", 0.5, 0.0, 0.5319], ["N", 0.6667, 0.3333, 0.5319], ["N", 0.8333, 0.6667, 0.5319], ["N", 0.8333, 0.1667, 0.5319], ["Ga", 0.0, 0.5, 0.49], ["Ga", 0.1667, 0.8333, 0.49], ["Ga", 0.0, 0.0, 0.49], ["Ga", 0.1667, 0.3333, 0.49], ["Ga", 0.3333, 0.6667, 0.49], ["Ga", 0.3333, 0.1667, 0.49], ["Ga", 0.5, 0.5, 0.49], ["Ga", 0.6667, 0.8333, 0.49], ["Ga", 0.5, 0.0, 0.49], ["Ga", 0.6667, 0.3333, 0.49], ["Ga", 0.8333, 0.6667, 0.49], ["Ga", 0.8333, 0.1667, 0.49], ["N", 0.1667, 0.6667, 0.4763], ["N", 0.3333, 1.0, 0.4763], ["N", 0.1667, 0.1667, 0.4763], ["N", 0.3333, 0.5, 0.4763], ["N", 0.5, 0.8333, 0.4763], ["N", 0.5, 0.3333, 0.4763], ["N", 0.6667, 0.6667, 0.4763], ["N", 0.8333, 1.0, 0.4763], ["N", 0.6667, 0.1667, 0.4763], ["N", 0.8333, 0.5, 0.4763], ["N", 0.0, 0.8333, 0.4763], ["N", 1.0, 0.3333, 0.4763], ["Ga", 0.1667, 0.6667, 0.4343], ["Ga", 0.3333, 1.0, 0.4343], ["Ga", 0.1667, 0.1667, 0.4343], ["Ga", 0.3333, 0.5, 0.4343], ["Ga", 0.5, 0.8333, 0.4343], ["Ga", 0.5, 0.3333, 0.4343], ["Ga", 0.6667, 0.6667, 0.4343], ["Ga", 0.8333, 1.0, 0.4343], ["Ga", 0.6667, 0.1667, 0.4343], ["Ga", 0.8333, 0.5, 0.4343], ["Ga", 0.0, 0.8333, 0.4343], ["Ga", 1.0, 0.3333, 0.4343], ["N", 0.0, 0.5, 0.4206], ["N", 0.1667, 0.8333, 0.4206], ["N", 0.0, 0.0, 0.4206], ["N", 0.1667, 0.3333, 0.4206], ["N", 0.3333, 0.6667, 0.4206], ["N", 0.3333, 0.1667, 0.4206], ["N", 0.5, 0.5, 0.4206], ["N", 0.6667, 0.8333, 0.4206], ["N", 0.5, 0.0, 0.4206], ["N", 0.6667, 0.3333, 0.4206], ["N", 0.8333, 0.6667, 0.4206], ["N", 0.8333, 0.1667, 0.4206], ["Ga", 0.0, 0.5, 0.3787], ["Ga", 0.1667, 0.8333, 0.3787], ["Ga", 0.0, 0.0, 0.3787], ["Ga", 0.1667, 0.3333, 0.3787], ["Ga", 0.3333, 0.6667, 0.3787], ["Ga", 0.3333, 0.1667, 0.3787], ["Ga", 0.5, 0.5, 0.3787], ["Ga", 0.6667, 0.8333, 0.3787], ["Ga", 0.5, 0.0, 0.3787], ["Ga", 0.6667, 0.3333, 0.3787], ["Ga", 0.8333, 0.6667, 0.3787], ["Ga", 0.8333, 0.1667, 0.3787], ["N", 0.1667, 0.6667, 0.3649], ["N", 0.3333, 1.0, 0.3649], ["N", 0.1667, 0.1667, 0.3649], ["N", 0.3333, 0.5, 0.3649], ["N", 0.5, 0.8333, 0.3649], ["N", 0.5, 0.3333, 0.3649], ["N", 0.6667, 0.6667, 0.3649], ["N", 0.8333, 1.0, 0.3649], ["N", 0.6667, 0.1667, 0.3649], ["N", 0.8333, 0.5, 0.3649], ["N", 0.0, 0.8333, 0.3649], ["N", 1.0, 0.3333, 0.3649], ["H", 0.3333, 1.0, 0.3431], ["H", 0.1667, 0.1667, 0.3431], ["H", 0.3333, 0.5, 0.3431], ["H", 0.5, 0.8333, 0.3431], ["H", 0.6667, 0.6667, 0.3431], ["H", 0.6667, 0.1667, 0.3431], ["H", 0.8333, 0.5, 0.3431], ["H", 0.0, 0.8333, 0.3431], ["H", 1.0, 0.3333, 0.3431], ["Ga", 0.0017, 0.503, 0.0009], ["Ga", 0.1637, 0.8363, 0.0003], ["Ga", 0.9942, 0.9982, 0.9976], ["Ga", 0.1635, 0.3343, 0.9987], ["Ga", 0.3371, 0.6694, 0.0034], ["Ga", 0.3266, 0.1654, 0.9992], ["Ga", 0.4991, 0.5012, 0.0024], ["Ga", 0.6665, 0.8359, 1.0], ["Ga", 0.5003, 0.0013, 0.0027], ["Ga", 0.6663, 0.3347, 0.0009], ["Ga", 0.8298, 0.6661, 0.9985], ["Ga", 0.8328, 0.1694, 0.998], ["N", 0.1675, 0.6714, 0.0144], ["N", 0.332, 0.003, 0.0133], ["N", 0.1616, 0.1665, 0.0126], ["N", 0.329, 0.4975, 0.0143], ["N", 0.5026, 0.8357, 0.0153], ["N", 0.4958, 0.33, 0.0134], ["N", 0.6636, 0.6681, 0.0141], ["N", 0.8334, 0.0041, 0.0131], ["N", 0.669, 0.1703, 0.0142], ["N", 0.8337, 0.5019, 0.0134], ["N", 0.9969, 0.8338, 0.0135], ["N", 0.9988, 0.3336, 0.0133], ["Ga", 0.1664, 0.6676, 0.0561], ["Ga", 0.3328, 0.0005, 0.0557], ["Ga", 0.1654, 0.1663, 0.0549], ["Ga", 0.3321, 0.4988, 0.0561], ["Ga", 0.5014, 0.8337, 0.0566], ["Ga", 0.4992, 0.3321, 0.0556], ["Ga", 0.667, 0.6675, 0.0557], ["Ga", 0.834, 0.001, 0.055], ["Ga", 0.6684, 0.1677, 0.0558], ["Ga", 0.8337, 0.501, 0.0554], ["Ga", 0.9993, 0.8336, 0.0552], ["Ga", 0.9998, 0.3327, 0.0553], ["N", 0.0, 0.5, 0.0694], ["N", 0.1667, 0.8333, 0.0694], ["N", 0.0, 0.0, 0.0694], ["N", 0.1667, 0.3333, 0.0694], ["N", 0.3333, 0.6667, 0.0694], ["N", 0.3333, 0.1667, 0.0694], ["N", 0.5, 0.5, 0.0694], ["N", 0.6667, 0.8333, 0.0694], ["N", 0.5, 0.0, 0.0694], ["N", 0.6667, 0.3333, 0.0694], ["N", 0.8333, 0.6667, 0.0694], ["N", 0.8333, 0.1667, 0.0694], ["Ga", 0.0, 0.5, 0.1113], ["Ga", 0.1667, 0.8333, 0.1113], ["Ga", 0.0, 0.0, 0.1113], ["Ga", 0.1667, 0.3333, 0.1113], ["Ga", 0.3333, 0.6667, 0.1113], ["Ga", 0.3333, 0.1667, 0.1113], ["Ga", 0.5, 0.5, 0.1113], ["Ga", 0.6667, 0.8333, 0.1113], ["Ga", 0.5, 0.0, 0.1113], ["Ga", 0.6667, 0.3333, 0.1113], ["Ga", 0.8333, 0.6667, 0.1113], ["Ga", 0.8333, 0.1667, 0.1113], ["N", 0.1667, 0.6667, 0.125], ["N", 0.3333, 1.0, 0.125], ["N", 0.1667, 0.1667, 0.125], ["N", 0.3333, 0.5, 0.125], ["N", 0.5, 0.8333, 0.125], ["N", 0.5, 0.3333, 0.125], ["N", 0.6667, 0.6667, 0.125], ["N", 0.8333, 1.0, 0.125], ["N", 0.6667, 0.1667, 0.125], ["N", 0.8333, 0.5, 0.125], ["N", 0.0, 0.8333, 0.125], ["N", 1.0, 0.3333, 0.125], ["Ga", 0.1667, 0.6667, 0.167], ["Ga", 0.3333, 1.0, 0.167], ["Ga", 0.1667, 0.1667, 0.167], ["Ga", 0.3333, 0.5, 0.167], ["Ga", 0.5, 0.8333, 0.167], ["Ga", 0.5, 0.3333, 0.167], ["Ga", 0.6667, 0.6667, 0.167], ["Ga", 0.8333, 1.0, 0.167], ["Ga", 0.6667, 0.1667, 0.167], ["Ga", 0.8333, 0.5, 0.167], ["Ga", 0.0, 0.8333, 0.167], ["Ga", 1.0, 0.3333, 0.167], ["N", 0.0, 0.5, 0.1807], ["N", 0.1667, 0.8333, 0.1807], ["N", 0.0, 0.0, 0.1807], ["N", 0.1667, 0.3333, 0.1807], ["N", 0.3333, 0.6667, 0.1807], ["N", 0.3333, 0.1667, 0.1807], ["N", 0.5, 0.5, 0.1807], ["N", 0.6667, 0.8333, 0.1807], ["N", 0.5, 0.0, 0.1807], ["N", 0.6667, 0.3333, 0.1807], ["N", 0.8333, 0.6667, 0.1807], ["N", 0.8333, 0.1667, 0.1807], ["Ga", 0.0, 0.5, 0.2226], ["Ga", 0.1667, 0.8333, 0.2226], ["Ga", 0.0, 0.0, 0.2226], ["Ga", 0.1667, 0.3333, 0.2226], ["Ga", 0.3333, 0.6667, 0.2226], ["Ga", 0.3333, 0.1667, 0.2226], ["Ga", 0.5, 0.5, 0.2226], ["Ga", 0.6667, 0.8333, 0.2226], ["Ga", 0.5, 0.0, 0.2226], ["Ga", 0.6667, 0.3333, 0.2226], ["Ga", 0.8333, 0.6667, 0.2226], ["Ga", 0.8333, 0.1667, 0.2226], ["N", 0.1667, 0.6667, 0.2364], ["N", 0.3333, 1.0, 0.2364], ["N", 0.1667, 0.1667, 0.2364], ["N", 0.3333, 0.5, 0.2364], ["N", 0.5, 0.8333, 0.2364], ["N", 0.5, 0.3333, 0.2364], ["N", 0.6667, 0.6667, 0.2364], ["N", 0.8333, 1.0, 0.2364], ["N", 0.6667, 0.1667, 0.2364], ["N", 0.8333, 0.5, 0.2364], ["N", 0.0, 0.8333, 0.2364], ["N", 1.0, 0.3333, 0.2364], ["H", 0.3333, 1.0, 0.2582], ["H", 0.1667, 0.1667, 0.2582], ["H", 0.3333, 0.5, 0.2582], ["H", 0.5, 0.8333, 0.2582], ["H", 0.6667, 0.6667, 0.2582], ["H", 0.6667, 0.1667, 0.2582], ["H", 0.8333, 0.5, 0.2582], ["H", 0.0, 0.8333, 0.2582], ["H", 1.0, 0.3333, 0.2582], ["O", 0.1445, 0.3698, 0.6415], ["N", 0.8724, 0.7852, 0.6797], ["O", 0.0743, 0.6849, 0.693], ["O", 0.1133, 0.8255, 0.6387], ["O", 0.6499, 0.6898, 0.8562], ["N", 0.4998, 0.1588, 0.8402], ["Ta", 0.6739, 0.6599, 0.6599], ["Ta", 0.6439, 0.32, 0.9226], ["N", 0.7926, 0.6058, 0.6391], ["Ta", 0.972, 0.701, 0.6615], ["O", 0.8129, 0.3367, 0.683], ["N", 0.8007, 0.6782, 0.9599], ["Ta", 0.8141, 0.8123, 0.9362], ["O", 0.3332, 0.1704, 0.7311], ["N", 0.3561, 0.4594, 0.9053], ["N", 0.3497, 0.6324, 0.7064], ["O", 0.0641, 0.0562, 0.7719], ["Ta", 0.6065, 0.8326, 0.8863], ["O", 0.5838, 0.2679, 0.7538], ["Ta", 0.0807, 0.8851, 0.8697], ["O", 0.3214, 0.1793, 0.6409], ["O", 0.6241, 0.1477, 0.9135], ["O", 0.9142, 0.9983, 0.723], ["Ta", 0.584, 0.9014, 0.7836], ["O", 0.6427, 0.6926, 0.9094], ["Ta", 0.5925, 0.4288, 0.7742], ["O", 0.5068, 0.8649, 0.9136], ["O", 0.2057, 0.0236, 0.899], ["O", 0.3532, 0.8595, 0.6832], ["N", 0.2084, 0.6521, 0.9068], ["Ta", 0.8119, 0.1127, 0.7225], ["O", 0.4666, 0.4739, 0.9632], ["N", 0.384, 0.2698, 0.7922], ["O", 0.9909, 0.8064, 0.7427], ["N", 0.8377, 0.1838, 0.9555], ["O", 0.9846, 0.6686, 0.8698], ["O", 0.4327, 0.6635, 0.8733], ["N", 0.55, 0.0012, 0.6433], ["O", 0.6885, 0.8707, 0.9601], ["O", 0.4956, 0.7538, 0.7567], ["Ta", 0.2365, 0.5282, 0.8856], ["Ta", 0.9652, 0.3498, 0.6626], ["N", 0.6322, 0.0885, 0.7088], ["O", 0.6616, 0.3395, 0.9614], ["O", 0.1013, 0.6923, 0.801], ["Ta", 0.2012, 0.6861, 0.9459], ["O", 0.4171, 0.8099, 0.8112], ["Ta", 0.8505, 0.4829, 0.8769], ["O", 0.9729, 0.0197, 0.6404], ["O", 0.9167, 0.7743, 0.7921], ["O", 0.3239, 0.3586, 0.6866], ["O", 0.4792, 0.1679, 0.6887], ["N", 0.1433, 0.0383, 0.6881], ["Ta", 0.3181, 0.1876, 0.68], ["Ta", 0.7657, 0.7294, 0.8207], ["O", 0.3491, 0.6865, 0.964], ["O", 0.5142, 0.5038, 0.7503], ["Ta", 0.2396, 0.7392, 0.7145], ["Ta", 0.6602, 0.1444, 0.8418], ["O", 0.2817, 0.1536, 0.9576], ["Ta", 0.9822, 0.6672, 0.7652], ["O", 0.5314, 0.0045, 0.9643], ["O", 0.727, 0.7508, 0.7404], ["O", 0.5225, 0.0109, 0.7638], ["N", 0.7247, 0.8427, 0.7974], ["O", 0.9923, 0.5153, 0.6417], ["O", 0.9099, 0.1479, 0.6849], ["Ta", 0.3379, 0.3507, 0.9389], ["O", 0.2269, 0.8485, 0.8526], ["Ta", 0.4885, 0.0999, 0.7325], ["N", 0.8605, 0.4064, 0.9126], ["O", 0.1839, 0.5574, 0.8466], ["O", 0.8104, 0.3301, 0.851], ["N", 0.1111, 0.6075, 0.7466], ["O", 0.1964, 0.0656, 0.8441], ["O", 0.6331, 0.9809, 0.861], ["N", 0.9119, 0.2848, 0.7404], ["O", 0.6861, 0.0869, 0.8074], ["Ta", 0.4894, 0.8319, 0.6659], ["N", 0.1072, 0.4321, 0.6927], ["O", 0.3091, 0.9099, 0.7334], ["O", 0.0758, 0.3567, 0.9008], ["O", 0.7567, 0.9983, 0.7578], ["N", 0.0427, 0.5115, 0.9605], ["Ta", 0.1382, 0.9743, 0.9378], ["N", 0.9857, 0.9761, 0.9568], ["Ta", 0.9794, 0.3489, 0.936], ["Ta", 0.8759, 0.8942, 0.7619], ["O", 0.4981, 0.5172, 0.6415], ["O", 0.425, 0.3825, 0.8542], ["O", 0.8194, 0.2052, 0.6383], ["O", 0.9725, 0.8402, 0.9093], ["O", 0.5856, 0.5702, 0.6948], ["Ta", 0.6416, 0.1782, 0.6658], ["N", 0.2047, 0.3515, 0.7522], ["O", 0.1639, 0.3326, 0.9566], ["O", 0.7694, 0.9636, 0.9089], ["O", 0.9283, 0.8581, 0.8486], ["N", 0.3545, 0.6634, 0.6451], ["Ta", 0.2375, 0.7274, 0.8272], ["N", 0.6785, 0.4673, 0.8876], ["O", 0.6569, 0.8071, 0.6408], ["N", 0.1757, 0.8427, 0.9581], ["O", 0.613, 0.8202, 0.6947], ["N", 0.6619, 0.538, 0.8083], ["Ta", 0.289, 0.4993, 0.6722], ["Ta", 0.6608, 0.0157, 0.9382], ["Ta", 0.2403, 0.2084, 0.7611], ["O", 0.6206, 0.2905, 0.6395], ["Ta", 0.536, 0.5273, 0.8815], ["O", 0.4632, 0.3008, 0.9183], ["Ta", 0.5434, 0.6656, 0.7253], ["Ta", 0.3681, 0.2143, 0.8327], ["O", 0.8007, 0.5218, 0.7629], ["Ta", 0.097, 0.4252, 0.7354], ["Ta", 0.9617, 0.9901, 0.6804]]}, "structure_after_r2scan": {"lattice_angstrom": [[9.567, 5.524, 0.0], [-9.567, 5.524, 0.0], [0.0, 0.0, 46.661]], "sites_fractional": [["Ga", 1.0, 0.502, 0.601], ["Ga", 0.1635, 0.8344, 0.5999], ["Ga", 0.9972, 0.0012, 0.602], ["Ga", 0.1659, 0.3357, 0.6014], ["Ga", 0.3365, 0.6669, 0.6034], ["Ga", 0.334, 0.1682, 0.6022], ["Ga", 0.4972, 0.5009, 0.603], ["Ga", 0.6665, 0.8314, 0.6002], ["Ga", 0.507, 0.9997, 0.6033], ["Ga", 0.6637, 0.3321, 0.6012], ["Ga", 0.8279, 0.6592, 0.5998], ["Ga", 0.8299, 0.167, 0.6001], ["N", 0.1691, 0.668, 0.5884], ["N", 0.3364, 0.0005, 0.5894], ["N", 0.1663, 0.168, 0.5885], ["N", 0.3324, 0.5001, 0.5879], ["N", 0.4995, 0.8321, 0.5876], ["N", 0.4988, 0.3359, 0.5882], ["N", 0.6636, 0.6636, 0.5869], ["N", 0.8309, 0.0008, 0.5875], ["N", 0.6642, 0.1665, 0.5868], ["N", 0.8324, 0.4949, 0.5867], ["N", 0.9947, 0.8329, 0.5872], ["N", 0.9996, 0.3346, 0.5876], ["Ga", 0.1677, 0.6666, 0.5461], ["Ga", 0.3349, 0.0007, 0.5465], ["Ga", 0.1667, 0.1671, 0.5463], ["Ga", 0.3338, 0.5005, 0.5462], ["Ga", 0.4996, 0.8333, 0.546], ["Ga", 0.5, 0.3344, 0.5462], ["Ga", 0.6657, 0.6658, 0.5455], ["Ga", 0.833, 1.0, 0.5457], ["Ga", 0.6659, 0.1664, 0.5456], ["Ga", 0.8331, 0.4988, 0.5453], ["Ga", 0.9988, 0.8335, 0.5456], ["Ga", 0.0002, 0.3337, 0.5457], ["N", 0.0, 0.5, 0.5319], ["N", 0.1667, 0.8333, 0.5319], ["N", 0.0, 0.0, 0.5319], ["N", 0.1667, 0.3333, 0.5319], ["N", 0.3333, 0.6667, 0.5319], ["N", 0.3333, 0.1667, 0.5319], ["N", 0.5, 0.5, 0.5319], ["N", 0.6667, 0.8333, 0.5319], ["N", 0.5, 0.0, 0.5319], ["N", 0.6667, 0.3333, 0.5319], ["N", 0.8333, 0.6667, 0.5319], ["N", 0.8333, 0.1667, 0.5319], ["Ga", 0.0, 0.5, 0.49], ["Ga", 0.1667, 0.8333, 0.49], ["Ga", 0.0, 0.0, 0.49], ["Ga", 0.1667, 0.3333, 0.49], ["Ga", 0.3333, 0.6667, 0.49], ["Ga", 0.3333, 0.1667, 0.49], ["Ga", 0.5, 0.5, 0.49], ["Ga", 0.6667, 0.8333, 0.49], ["Ga", 0.5, 0.0, 0.49], ["Ga", 0.6667, 0.3333, 0.49], ["Ga", 0.8333, 0.6667, 0.49], ["Ga", 0.8333, 0.1667, 0.49], ["N", 0.1667, 0.6667, 0.4763], ["N", 0.3333, 1.0, 0.4763], ["N", 0.1667, 0.1667, 0.4763], ["N", 0.3333, 0.5, 0.4763], ["N", 0.5, 0.8333, 0.4763], ["N", 0.5, 0.3333, 0.4763], ["N", 0.6667, 0.6667, 0.4763], ["N", 0.8333, 1.0, 0.4763], ["N", 0.6667, 0.1667, 0.4763], ["N", 0.8333, 0.5, 0.4763], ["N", 0.0, 0.8333, 0.4763], ["N", 1.0, 0.3333, 0.4763], ["Ga", 0.1667, 0.6667, 0.4343], ["Ga", 0.3333, 1.0, 0.4343], ["Ga", 0.1667, 0.1667, 0.4343], ["Ga", 0.3333, 0.5, 0.4343], ["Ga", 0.5, 0.8333, 0.4343], ["Ga", 0.5, 0.3333, 0.4343], ["Ga", 0.6667, 0.6667, 0.4343], ["Ga", 0.8333, 1.0, 0.4343], ["Ga", 0.6667, 0.1667, 0.4343], ["Ga", 0.8333, 0.5, 0.4343], ["Ga", 0.0, 0.8333, 0.4343], ["Ga", 1.0, 0.3333, 0.4343], ["N", 0.0, 0.5, 0.4206], ["N", 0.1667, 0.8333, 0.4206], ["N", 0.0, 0.0, 0.4206], ["N", 0.1667, 0.3333, 0.4206], ["N", 0.3333, 0.6667, 0.4206], ["N", 0.3333, 0.1667, 0.4206], ["N", 0.5, 0.5, 0.4206], ["N", 0.6667, 0.8333, 0.4206], ["N", 0.5, 0.0, 0.4206], ["N", 0.6667, 0.3333, 0.4206], ["N", 0.8333, 0.6667, 0.4206], ["N", 0.8333, 0.1667, 0.4206], ["Ga", 0.0, 0.5, 0.3787], ["Ga", 0.1667, 0.8333, 0.3787], ["Ga", 0.0, 0.0, 0.3787], ["Ga", 0.1667, 0.3333, 0.3787], ["Ga", 0.3333, 0.6667, 0.3787], ["Ga", 0.3333, 0.1667, 0.3787], ["Ga", 0.5, 0.5, 0.3787], ["Ga", 0.6667, 0.8333, 0.3787], ["Ga", 0.5, 0.0, 0.3787], ["Ga", 0.6667, 0.3333, 0.3787], ["Ga", 0.8333, 0.6667, 0.3787], ["Ga", 0.8333, 0.1667, 0.3787], ["N", 0.1667, 0.6667, 0.3649], ["N", 0.3333, 1.0, 0.3649], ["N", 0.1667, 0.1667, 0.3649], ["N", 0.3333, 0.5, 0.3649], ["N", 0.5, 0.8333, 0.3649], ["N", 0.5, 0.3333, 0.3649], ["N", 0.6667, 0.6667, 0.3649], ["N", 0.8333, 1.0, 0.3649], ["N", 0.6667, 0.1667, 0.3649], ["N", 0.8333, 0.5, 0.3649], ["N", 0.0, 0.8333, 0.3649], ["N", 1.0, 0.3333, 0.3649], ["H", 0.3333, 1.0, 0.3431], ["H", 0.1667, 0.1667, 0.3431], ["H", 0.3333, 0.5, 0.3431], ["H", 0.5, 0.8333, 0.3431], ["H", 0.6667, 0.6667, 0.3431], ["H", 0.6667, 0.1667, 0.3431], ["H", 0.8333, 0.5, 0.3431], ["H", 0.0, 0.8333, 0.3431], ["H", 1.0, 0.3333, 0.3431], ["Ga", 0.0037, 0.5006, 0.0006], ["Ga", 0.1659, 0.8344, 0.9999], ["Ga", 0.9976, 0.9967, 0.9972], ["Ga", 0.1668, 0.3329, 0.9984], ["Ga", 0.3398, 0.6689, 0.0034], ["Ga", 0.3294, 0.164, 0.9993], ["Ga", 0.5015, 0.5005, 0.002], ["Ga", 0.6694, 0.8353, 0.9996], ["Ga", 0.504, 0.0007, 0.0023], ["Ga", 0.6693, 0.3344, 0.0006], ["Ga", 0.8325, 0.6651, 0.9983], ["Ga", 0.8361, 0.169, 0.9973], ["N", 0.1697, 0.6699, 0.0143], ["N", 0.335, 0.0017, 0.0131], ["N", 0.1644, 0.1654, 0.0126], ["N", 0.3316, 0.4969, 0.0141], ["N", 0.5056, 0.8351, 0.0153], ["N", 0.4985, 0.3296, 0.0132], ["N", 0.6662, 0.6676, 0.0139], ["N", 0.8362, 0.0034, 0.0128], ["N", 0.6722, 0.1699, 0.0139], ["N", 0.8365, 0.501, 0.0134], ["N", 0.9997, 0.8328, 0.0135], ["N", 0.0018, 0.332, 0.0132], ["Ga", 0.1665, 0.6674, 0.056], ["Ga", 0.3332, 0.0003, 0.0555], ["Ga", 0.1654, 0.1661, 0.0548], ["Ga", 0.3323, 0.4985, 0.056], ["Ga", 0.5018, 0.8338, 0.0565], ["Ga", 0.4995, 0.332, 0.0555], ["Ga", 0.6673, 0.6677, 0.0556], ["Ga", 0.8344, 0.0011, 0.0547], ["Ga", 0.6688, 0.1677, 0.0555], ["Ga", 0.8341, 0.501, 0.0553], ["Ga", 0.9995, 0.8334, 0.055], ["Ga", 1.0, 0.3323, 0.0552], ["N", 0.0, 0.5, 0.0694], ["N", 0.1667, 0.8333, 0.0694], ["N", 0.0, 0.0, 0.0694], ["N", 0.1667, 0.3333, 0.0694], ["N", 0.3333, 0.6667, 0.0694], ["N", 0.3333, 0.1667, 0.0694], ["N", 0.5, 0.5, 0.0694], ["N", 0.6667, 0.8333, 0.0694], ["N", 0.5, 0.0, 0.0694], ["N", 0.6667, 0.3333, 0.0694], ["N", 0.8333, 0.6667, 0.0694], ["N", 0.8333, 0.1667, 0.0694], ["Ga", 0.0, 0.5, 0.1113], ["Ga", 0.1667, 0.8333, 0.1113], ["Ga", 0.0, 0.0, 0.1113], ["Ga", 0.1667, 0.3333, 0.1113], ["Ga", 0.3333, 0.6667, 0.1113], ["Ga", 0.3333, 0.1667, 0.1113], ["Ga", 0.5, 0.5, 0.1113], ["Ga", 0.6667, 0.8333, 0.1113], ["Ga", 0.5, 0.0, 0.1113], ["Ga", 0.6667, 0.3333, 0.1113], ["Ga", 0.8333, 0.6667, 0.1113], ["Ga", 0.8333, 0.1667, 0.1113], ["N", 0.1667, 0.6667, 0.125], ["N", 0.3333, 1.0, 0.125], ["N", 0.1667, 0.1667, 0.125], ["N", 0.3333, 0.5, 0.125], ["N", 0.5, 0.8333, 0.125], ["N", 0.5, 0.3333, 0.125], ["N", 0.6667, 0.6667, 0.125], ["N", 0.8333, 1.0, 0.125], ["N", 0.6667, 0.1667, 0.125], ["N", 0.8333, 0.5, 0.125], ["N", 0.0, 0.8333, 0.125], ["N", 1.0, 0.3333, 0.125], ["Ga", 0.1667, 0.6667, 0.167], ["Ga", 0.3333, 1.0, 0.167], ["Ga", 0.1667, 0.1667, 0.167], ["Ga", 0.3333, 0.5, 0.167], ["Ga", 0.5, 0.8333, 0.167], ["Ga", 0.5, 0.3333, 0.167], ["Ga", 0.6667, 0.6667, 0.167], ["Ga", 0.8333, 1.0, 0.167], ["Ga", 0.6667, 0.1667, 0.167], ["Ga", 0.8333, 0.5, 0.167], ["Ga", 0.0, 0.8333, 0.167], ["Ga", 1.0, 0.3333, 0.167], ["N", 0.0, 0.5, 0.1807], ["N", 0.1667, 0.8333, 0.1807], ["N", 0.0, 0.0, 0.1807], ["N", 0.1667, 0.3333, 0.1807], ["N", 0.3333, 0.6667, 0.1807], ["N", 0.3333, 0.1667, 0.1807], ["N", 0.5, 0.5, 0.1807], ["N", 0.6667, 0.8333, 0.1807], ["N", 0.5, 0.0, 0.1807], ["N", 0.6667, 0.3333, 0.1807], ["N", 0.8333, 0.6667, 0.1807], ["N", 0.8333, 0.1667, 0.1807], ["Ga", 0.0, 0.5, 0.2226], ["Ga", 0.1667, 0.8333, 0.2226], ["Ga", 0.0, 0.0, 0.2226], ["Ga", 0.1667, 0.3333, 0.2226], ["Ga", 0.3333, 0.6667, 0.2226], ["Ga", 0.3333, 0.1667, 0.2226], ["Ga", 0.5, 0.5, 0.2226], ["Ga", 0.6667, 0.8333, 0.2226], ["Ga", 0.5, 0.0, 0.2226], ["Ga", 0.6667, 0.3333, 0.2226], ["Ga", 0.8333, 0.6667, 0.2226], ["Ga", 0.8333, 0.1667, 0.2226], ["N", 0.1667, 0.6667, 0.2364], ["N", 0.3333, 1.0, 0.2364], ["N", 0.1667, 0.1667, 0.2364], ["N", 0.3333, 0.5, 0.2364], ["N", 0.5, 0.8333, 0.2364], ["N", 0.5, 0.3333, 0.2364], ["N", 0.6667, 0.6667, 0.2364], ["N", 0.8333, 1.0, 0.2364], ["N", 0.6667, 0.1667, 0.2364], ["N", 0.8333, 0.5, 0.2364], ["N", 0.0, 0.8333, 0.2364], ["N", 1.0, 0.3333, 0.2364], ["H", 0.3333, 1.0, 0.2582], ["H", 0.1667, 0.1667, 0.2582], ["H", 0.3333, 0.5, 0.2582], ["H", 0.5, 0.8333, 0.2582], ["H", 0.6667, 0.6667, 0.2582], ["H", 0.6667, 0.1667, 0.2582], ["H", 0.8333, 0.5, 0.2582], ["H", 0.0, 0.8333, 0.2582], ["H", 1.0, 0.3333, 0.2582], ["O", 0.1569, 0.3727, 0.6409], ["N", 0.883, 0.7832, 0.6796], ["O", 0.0892, 0.6847, 0.6923], ["O", 0.1157, 0.8186, 0.6384], ["O", 0.6592, 0.6828, 0.8552], ["N", 0.5161, 0.1531, 0.8378], ["Ta", 0.6864, 0.665, 0.6613], ["Ta", 0.6535, 0.316, 0.9224], ["N", 0.7959, 0.6049, 0.6393], ["Ta", 0.9799, 0.6942, 0.6616], ["O", 0.8268, 0.3369, 0.6833], ["N", 0.8082, 0.6726, 0.9595], ["Ta", 0.821, 0.8062, 0.9359], ["O", 0.3476, 0.1668, 0.73], ["N", 0.3693, 0.4545, 0.9047], ["N", 0.3722, 0.6355, 0.7039], ["O", 0.0785, 0.0534, 0.7715], ["Ta", 0.6156, 0.8277, 0.8858], ["O", 0.5995, 0.2621, 0.7529], ["Ta", 0.0958, 0.8828, 0.8686], ["O", 0.3351, 0.1767, 0.6413], ["O", 0.6319, 0.1425, 0.9131], ["O", 0.9315, 0.9962, 0.7228], ["Ta", 0.5992, 0.8969, 0.7831], ["O", 0.6548, 0.6908, 0.9087], ["Ta", 0.6095, 0.4232, 0.774], ["O", 0.5155, 0.8618, 0.913], ["O", 0.2137, 0.0182, 0.8986], ["O", 0.3672, 0.8621, 0.683], ["N", 0.2118, 0.6408, 0.9071], ["Ta", 0.8291, 0.1096, 0.7227], ["O", 0.4734, 0.4725, 0.9629], ["N", 0.3982, 0.2657, 0.7915], ["O", 0.0084, 0.8019, 0.7424], ["N", 0.8474, 0.1823, 0.9547], ["O", 0.9949, 0.6649, 0.8697], ["O", 0.4429, 0.6569, 0.8734], ["N", 0.5609, 0.9983, 0.6429], ["O", 0.6947, 0.8663, 0.9598], ["O", 0.5123, 0.7488, 0.7561], ["Ta", 0.2451, 0.52, 0.8856], ["Ta", 0.9794, 0.35, 0.6633], ["N", 0.6483, 0.0819, 0.7077], ["O", 0.6729, 0.3386, 0.9612], ["O", 0.1188, 0.685, 0.8], ["Ta", 0.2035, 0.6793, 0.9459], ["O", 0.4336, 0.8066, 0.8105], ["Ta", 0.8618, 0.4787, 0.8765], ["O", 0.9832, 0.0182, 0.6404], ["O", 0.93, 0.7664, 0.7917], ["O", 0.3277, 0.3489, 0.6862], ["O", 0.4953, 0.1646, 0.6888], ["N", 0.1569, 0.0293, 0.6873], ["Ta", 0.3316, 0.1832, 0.6807], ["Ta", 0.7814, 0.7232, 0.8201], ["O", 0.3535, 0.686, 0.964], ["O", 0.5343, 0.5018, 0.7505], ["Ta", 0.2553, 0.7377, 0.7137], ["Ta", 0.6781, 0.141, 0.8409], ["O", 0.2855, 0.1484, 0.9578], ["Ta", 0.9985, 0.6615, 0.7646], ["O", 0.5407, 0.0019, 0.9643], ["O", 0.7447, 0.7478, 0.7395], ["O", 0.5433, 0.0076, 0.7626], ["N", 0.7384, 0.8348, 0.7967], ["O", 0.9991, 0.5138, 0.642], ["O", 0.9291, 0.1497, 0.6853], ["Ta", 0.3464, 0.3462, 0.9388], ["O", 0.238, 0.8404, 0.8521], ["Ta", 0.5039, 0.0956, 0.7316], ["N", 0.8704, 0.4002, 0.9121], ["O", 0.1979, 0.5512, 0.8467], ["O", 0.8254, 0.3288, 0.8504], ["N", 0.1286, 0.6029, 0.7454], ["O", 0.2111, 0.0592, 0.8434], ["O", 0.6455, 0.9757, 0.8606], ["N", 0.9262, 0.2816, 0.7407], ["O", 0.7053, 0.0823, 0.8069], ["Ta", 0.5014, 0.829, 0.6658], ["N", 0.1254, 0.4318, 0.6925], ["O", 0.3248, 0.9055, 0.7337], ["O", 0.0884, 0.3459, 0.9005], ["O", 0.7747, 0.9926, 0.7578], ["N", 0.0484, 0.5061, 0.9607], ["Ta", 0.1441, 0.9702, 0.9373], ["N", 0.9922, 0.9734, 0.9564], ["Ta", 0.9895, 0.3469, 0.9351], ["Ta", 0.8925, 0.8899, 0.7615], ["O", 0.4944, 0.5186, 0.6431], ["O", 0.4407, 0.3765, 0.8535], ["O", 0.8319, 0.2021, 0.6391], ["O", 0.9806, 0.8369, 0.9094], ["O", 0.5985, 0.5593, 0.6949], ["Ta", 0.656, 0.1767, 0.6656], ["N", 0.225, 0.351, 0.7509], ["O", 0.1731, 0.3307, 0.9568], ["O", 0.7777, 0.9607, 0.9087], ["O", 0.941, 0.8541, 0.8482], ["N", 0.3637, 0.6692, 0.6441], ["Ta", 0.2533, 0.7209, 0.8266], ["N", 0.6873, 0.4598, 0.8876], ["O", 0.6635, 0.8043, 0.6399], ["N", 0.1786, 0.8375, 0.9579], ["O", 0.6348, 0.8104, 0.6929], ["N", 0.6797, 0.53, 0.8084], ["Ta", 0.3101, 0.4996, 0.6703], ["Ta", 0.6674, 0.0116, 0.9376], ["Ta", 0.2549, 0.2046, 0.7602], ["O", 0.6325, 0.2897, 0.6399], ["Ta", 0.5472, 0.5223, 0.8803], ["O", 0.4708, 0.2928, 0.9194], ["Ta", 0.5607, 0.661, 0.7248], ["Ta", 0.3831, 0.2085, 0.8316], ["O", 0.8165, 0.5165, 0.7621], ["Ta", 0.1113, 0.4199, 0.7346], ["Ta", 0.9772, 0.989, 0.6804]]}, "definitions": "The barrier for holes is the channel's valence edge less the insulator's, and that for electrons is the insulator's conduction edge less the channel's. By our own rule, the glass's valence edge passes over one filled level for every 20 anions, which in oxides usually puts it 0.2 to 0.7 eV under the highest, and with nitrogen can put it further. Its conduction edge passes over up to as many empty levels that are spread over fewer than ten atoms.", "run_times": ["r²SCAN and HSE06 on the channel's crystal (4 atoms): 11 s on 16 vCPUs (Intel Xeon).", "melt, quench and vibrations of the glass with PET-MAD, 6 runs (98 atoms): 1,614 to 2,679 s each on 4 vCPUs (AMD EPYC).", "r²SCAN relaxation of the glass in the DFT code, 6 runs (98 atoms): 198 to 735 s each on 16 vCPUs (AMD EPYC, Intel Xeon).", "levels of the glass in the DFT code, once with HSE06 and twice with dielectric-dependent PBE0, 6 runs (98 atoms): 195 to 745 s each on 16 vCPUs (AMD EPYC, Intel Xeon).", "melt and quench of the insulator on the channel with PET-MAD, 10 runs (284 atoms): 784 to 1,603 s each on 16 vCPUs (AMD EPYC, Intel Xeon).", "r²SCAN relaxation of the stack in the DFT code, 10 runs (374 atoms): 345 to 766 s each on 16 vCPUs (AMD EPYC)."]}